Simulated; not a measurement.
{"material": "amorphous Si₆₃Al₃₂Ca₅ oxide", "nominal_atomic_percent": {"Al": 11.47, "Ca": 1.79, "O": 64.16, "Si": 22.58}, "how_its_cells_were_made": "The learned potential PET-MAD-S 1.6 cooled 6 melts of about 101 atoms (starting temperature 3800 to 4300 K) at 83 to 95 K/ps, with its pressure corrected to DFT's, to 45% of their starting temperature, and then to 300 K in a few ps. VASP, in r²SCAN+rVV10 without spin, then relaxed each glass's atoms and volume at 0 K. Springs kept the hot anions from pairing. So fast a quench leaves more disorder than a real glass has, and the composition may really crystallise or unmix.", "cell": "Number 2 of 6. One cell's values scatter about the glass's.", "atoms_in_the_cell": {"Al": 12, "Ca": 2, "O": 66, "Si": 23}, "structure": {"method": "A learned potential's quench, last relaxed in r²SCAN+rVV10 by our DFT code.", "cubic_cell_side_angstrom": 11.269, "positions_angstrom": {"Al": [[2.8, 8.14, 4.73], [8.16, 4.05, 7.89], [10.91, 6.09, 10.93], [2.0, 10.69, 9.78], [8.8, 6.56, 8.52], [6.34, 2.84, 10.19], [1.05, 6.04, 5.78], [10.16, 9.2, 1.14], [10.44, 3.57, 1.88], [1.84, 4.05, 0.42], [1.43, 0.86, 4.0], [6.08, 6.85, 8.59]], "Ca": [[2.38, 3.28, 6.2], [3.16, 8.2, 7.93]], "O": [[2.03, 9.49, 3.96], [6.94, 0.82, 5.73], [8.65, 8.59, 0.5], [2.44, 4.76, 2.11], [5.46, 4.3, 10.29], [6.11, 11.07, 3.46], [2.96, 0.06, 11.08], [1.9, 2.59, 3.93], [6.68, 2.0, 0.36], [5.37, 2.83, 6.24], [11.21, 7.78, 0.29], [10.79, 6.59, 5.32], [7.95, 3.16, 6.48], [4.19, 8.79, 5.54], [0.98, 1.42, 7.15], [0.07, 4.57, 0.53], [0.44, 5.88, 9.42], [3.48, 1.55, 7.43], [9.71, 4.91, 8.11], [2.48, 10.5, 8.0], [2.97, 7.11, 3.31], [5.64, 1.95, 8.86], [7.81, 5.2, 4.26], [7.28, 5.58, 8.12], [4.58, 6.28, 1.39], [4.14, 9.81, 2.26], [9.81, 1.37, 8.29], [0.04, 4.32, 3.16], [6.98, 2.78, 4.02], [10.78, 10.7, 0.49], [6.24, 10.69, 0.84], [1.94, 8.89, 10.05], [7.42, 7.68, 9.46], [8.77, 3.8, 2.17], [10.88, 1.89, 1.82], [4.45, 6.34, 9.07], [2.8, 4.62, 10.39], [6.65, 7.12, 2.9], [9.86, 1.85, 10.82], [0.94, 4.83, 7.06], [9.36, 7.61, 7.3], [9.25, 6.39, 10.35], [4.42, 1.09, 1.77], [7.88, 0.36, 10.05], [2.09, 7.37, 6.14], [8.54, 7.67, 4.72], [1.72, 9.24, 1.36], [6.7, 9.55, 5.58], [0.32, 3.19, 8.96], [6.15, 6.95, 5.44], [2.26, 6.83, 0.64], [10.31, 9.26, 2.83], [7.99, 2.98, 9.34], [8.63, 10.74, 4.22], [10.42, 9.26, 5.48], [8.6, 0.46, 1.35], [2.13, 0.27, 2.39], [2.04, 4.99, 4.75], [6.3, 4.58, 2.22], [11.14, 0.2, 4.18], [3.97, 3.93, 8.11], [2.24, 2.44, 0.81], [0.76, 0.6, 9.58], [6.98, 6.46, 0.42], [2.46, 0.43, 5.38], [5.53, 8.18, 7.61]], "Si": [[2.54, 9.92, 2.54], [4.13, 4.8, 9.54], [7.32, 6.73, 4.34], [1.54, 8.21, 0.19], [9.81, 7.78, 5.75], [10.12, 0.86, 0.85], [7.53, 4.03, 3.15], [8.04, 7.4, 10.95], [7.33, 0.53, 0.36], [1.57, 4.12, 3.48], [8.86, 1.57, 9.58], [4.73, 2.51, 7.71], [5.66, 8.41, 6.01], [0.06, 4.7, 8.4], [5.26, 10.99, 2.1], [6.84, 2.42, 5.59], [0.14, 1.62, 8.55], [6.13, 6.11, 1.75], [2.35, 0.47, 6.95], [2.95, 1.05, 1.07], [7.12, 10.85, 4.71], [10.17, 10.19, 4.15], [3.09, 6.32, 1.96]]}}, "density": {"method": "The volume that VASP's r²SCAN+rVV10 gave after the learned potential's quench.", "known_error": "It was 4% from the measured density (root mean square) in 45 oxide glasses and dense films.", "g_per_cm3": 2.44}, "thermal_conductivity": {"method": "Calculated by the harmonic theory of Allen and Feldman, in r²SCAN+rVV10 without spin, by our plane-wave PAW DFT code. That relaxed the cell's atoms again at its volume, to 0.003 eV/Å, and found its force constants by perturbation theory, at 500 eV and Γ. They were interpolated to 4×4×4 wavevectors, with the long-ranged forces of the Born charges. A mode's diffusivity sums its couplings to the others by the heat flux, and we gave that sum's delta function a Gaussian's standard deviation of 1.4 meV, which is four spacings of the lower half of the modes. The modes have Bose–Einstein statistics, and the structure is frozen at every temperature. Anharmonicity, the long free paths of sound waves, any electrons' heat and a film's interfaces are left out.", "known_error": "It usually reads low, and it failed its check on films. For about 55 bulk oxide glasses at room temperature, it gave a median 0.8 of the measured value, and 0.65 to 1.1 for eight in ten. About a quarter of those were measured as diffusivities, which we multiplied by our own heat capacities. For 19 oxide and nitride films the median was 0.8 too, but that range was 0.5 to 1.6, and it predicted the changes between one laboratory's films no better than assuming none. In–Zn and In–Ga–Zn oxides read 0.45 to 0.75, and no oxide of Hf or Zr could be checked. Other temperatures are nearly unchecked, and the cold values can be much lower still, as Si₃N₄'s was at 100 K.", "at_300_k_w_per_m_k": 0.938, "along_x_y_and_z_at_300_k_w_per_m_k": [1.0, 0.925, 0.884], "by_temperature_w_per_m_k": {"100 K": 0.455, "150 K": 0.643, "200 K": 0.773, "250 K": 0.867, "300 K": 0.938, "400 K": 1.03, "500 K": 1.09, "600 K": 1.13}}, "dielectric_response": {"method": "Perturbation theory in r²SCAN+rVV10 by our DFT code, on a shifted 2×2×2 mesh, with the ions' part from the harmonic modes at Γ. One soft mode can dominate that part in a cell.", "known_error": "These weren't themselves checked against measurements. In 356 oxide cells both constants were a median 2% above those of a method in VASP, whose static constant erred by about 25% against measured oxides. That one was 1.6 to 1.8 times too high for five of nine films with much La or Zr, and only 0.4 to 0.6 of the four highest measured constants, those of Nb₂O₅, SrTa₂O₆, LaLuO₃ and a bismuth borate.", "electronic_dielectric_constant": 2.31, "static_dielectric_constant": 5.04, "mean_born_charges_e": {"Al": 2.68, "Ca": 2.33, "O": -1.65, "Si": 3.14}}, "run_times": ["r²SCAN+rVV10 relaxation, perturbation theory with a field and Allen–Feldman sums in our DFT code (103 atoms): 414 s on 16 vCPUs (AMD EPYC)."]}